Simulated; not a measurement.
{"formula": "MoMn4Al", "space_group": "F-43m", "property": "magnetic moments under pressure", "method": {"name": "r²SCAN, from cells of slightly less and more volume with the shape and atoms relaxed, at 0 K", "program": "dft", "known_error": "In our tests of r²SCAN on three strongly magnetic metals, the net moment's fall with pressure was within 12% of the measured one in two of them, but three times too small in YFe₂, and in 29 crystals whose d ln m/d ln V was 1 or more, another meta-GGA found no magnetic order in half, and typically differed by a factor of two in the rest."}, "notes": ["r²SCAN can give V, Cr or Mn moments that are too large, or that the real metal lacks, and may then make it far too soft. In one test, on ten metals in which a third or more of the atoms were of those elements and had at least 1 μB, three bulk moduli were 24 to 43% below the measured ones, and the rest within 18%.", "The remaining notes are on the crystal's structure and ground state.", "r²SCAN can give a metal moments that are too large, or that the real one lacks, and can choose the wrong order."], "caution": "The crystal's structure or ground state is in some doubt; see the notes after the results.", "values": {"log_moment_slope_with_log_volume": 2.33, "hydrostatic_bulk_modulus_GPa": 91.7}, "structure": {"cell": {"a": 6.842}, "sites": [["Mo", "4a", 0, 0, 0], ["Mn", "16e", 0.6243, 0.6243, 0.6243], ["Al", "4c", 0.25, 0.25, 0.25]], "relaxed_in": "r²SCAN", "starting_structure": "a calculated one from the Alexandria database"}, "ground_state": {"method": "r²SCAN", "program": "dft", "energy_above_hull_meV_per_atom": 185, "magnetic_order": "antiferromagnetic"}, "notes_on_the_results": {"notes": ["With 2% less and more volume (steps of 0.02 in ln V), and the shape and atoms relaxed, in the same magnetic order, the pressure changes by +1.95 and −1.72 GPa, which is a bulk modulus of 91.7 GPa.", "The integral of the spin density's size, which is 2.00 μB per atom, changes by −4.74% when squeezed and by +4.57% when stretched, so d ln m/d ln V is 2.33.", "The remaining notes are on the crystal's structure and ground state.", "In its magnetic order, a distortion strains the crystal by up to 1.6% and shifts atoms by up to 0.05 Å, which is averaged out in the structure that is given."]}, "run_times": {"this_property": ["r²SCAN relaxation in a fixed cell, 6 runs (12 atoms, 500 k-points, spin-polarised): from 31 s (1 step) to 73 s (2 steps) on 16 vCPUs, summing to 4.5 min."]}}